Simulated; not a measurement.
{"series": "Core levels after adsorption of O2 on bare Cu", "what_changes": "the face", "about": "These values are gathered from the members' own records, and the series may have further members that aren't given here. A pair of members is compared in the methods that have both. The methods disagree on it if two put it in opposite orders, each by more than any stated margin, and it's otherwise too close to tell if one is within that margin. Signs are counted likewise. A percentage is null where the mean size is within the margin. Agreement between methods doesn't show that they're right.", "quantities": [{"quantity": "O 1s binding energy from the Fermi level, in eV", "methods_and_checks": ["Plane-wave PAW DFT in VASP 6.6.1, as the difference of total energies with and without a core hole, corrected on a surface for the hole's periodic images. Each functional takes the same structure, which r²SCAN+rVV10 in our DFT code relaxed, mostly from a learned potential's proposal. Each element's binding energies are tied to one measured line, so the functionals' agreement on their size shows little, and it's their changes between members that test them. The runs have a frozen core, and on our test molecules r²SCAN's 2p shifts of Al, Si, P and S were on average 6 to 7% larger than all-electron PySCF's, by up to 0.6 eV, and some metals' were off by as large a share or more. A small shift whose initial- and final-state parts nearly cancel can be off by a larger one. A member with unlike atoms of an element gives the sort that its note names. Unless the quantity names an element, that atom can be of another element from one member to the next, as the one that binds comes first. Outside metals each face has its own zero, its vacuum level, so a change of binding energy between faces includes that of their potentials, and spectra wouldn't show it as it stands. Members can differ in their site and coverage, and their own records have the known errors."], "members": [{"member": "bare Cu(111)", "note": "1s of O in O2, bonded to O, and to 2 Cu of the surface", "r²SCAN": 530.21, "RPBE": 530.28, "PBEsol": 530.47}, {"member": "bare Cu(100)", "note": "1s of O in O2, bonded to O, and to 2 Cu of the surface", "r²SCAN": 530.43, "RPBE": 530.49, "PBEsol": 530.68}], "agreement": {"margin": 0.1, "all methods": {"on_each_member's_sign": {"agree": 2, "disagree": 0}, "on_each_pair's_order": {"agree": 1, "disagree": 0}}, "RPBE against r²SCAN": {"on_each_member's_sign": {"agree": 2, "disagree": 0}, "on_each_pair's_order": {"agree": 1, "disagree": 0}, "mean_difference": 0.065, "mean_absolute_difference_as_percent_of_the_mean_size": 0.0, "mean_absolute_difference_in_changes_between_members_as_percent_of_their_mean_size": 4.5}, "PBEsol against r²SCAN": {"on_each_member's_sign": {"agree": 2, "disagree": 0}, "on_each_pair's_order": {"agree": 1, "disagree": 0}, "mean_difference": 0.255, "mean_absolute_difference_as_percent_of_the_mean_size": 0.0, "mean_absolute_difference_in_changes_between_members_as_percent_of_their_mean_size": 4.5}}}, {"quantity": "shift from the substrate's own line, of a surface atom that the species has changed, in eV", "methods_and_checks": ["Plane-wave PAW DFT in VASP 6.6.1, as the difference of total energies with and without a core hole, corrected on a surface for the hole's periodic images. Each functional takes the same structure, which r²SCAN+rVV10 in our DFT code relaxed, mostly from a learned potential's proposal. Each element's binding energies are tied to one measured line, so the functionals' agreement on their size shows little, and it's their changes between members that test them. The runs have a frozen core, and on our test molecules r²SCAN's 2p shifts of Al, Si, P and S were on average 6 to 7% larger than all-electron PySCF's, by up to 0.6 eV, and some metals' were off by as large a share or more. A small shift whose initial- and final-state parts nearly cancel can be off by a larger one. A member with unlike atoms of an element gives the sort that its note names. Unless the quantity names an element, that atom can be of another element from one member to the next, as the one that binds comes first. Outside metals each face has its own zero, its vacuum level, so a change of binding energy between faces includes that of their potentials, and spectra wouldn't show it as it stands. Members can differ in their site and coverage, and their own records have the known errors."], "members": [{"member": "bare Cu(111)", "note": "2p3/2 of surface Cu bonded to 9 Cu, and to O of the species", "r²SCAN": -0.46, "RPBE": -0.45, "PBEsol": -0.45}, {"member": "bare Cu(100)", "note": "2p3/2 of surface Cu bonded to 8 Cu, and to O of the species", "r²SCAN": -0.5, "RPBE": -0.48, "PBEsol": -0.47}], "agreement": {"margin": 0.1, "all methods": {"on_each_member's_sign": {"agree": 2, "disagree": 0}, "on_each_pair's_order": {"agree": 0, "disagree": 0, "too_close_to_tell": 1}}, "RPBE against r²SCAN": {"on_each_member's_sign": {"agree": 2, "disagree": 0}, "on_each_pair's_order": {"agree": 0, "disagree": 0, "too_close_to_tell": 1}, "mean_difference": 0.015, "mean_absolute_difference_as_percent_of_the_mean_size": 3.1, "mean_absolute_difference_in_changes_between_members_as_percent_of_their_mean_size": null}, "PBEsol against r²SCAN": {"on_each_member's_sign": {"agree": 2, "disagree": 0}, "on_each_pair's_order": {"agree": 0, "disagree": 0, "too_close_to_tell": 1}, "mean_difference": 0.02, "mean_absolute_difference_as_percent_of_the_mean_size": 4.2, "mean_absolute_difference_in_changes_between_members_as_percent_of_their_mean_size": null}}}]}